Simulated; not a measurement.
{"formula": "Cu2CdSnS4", "space_group": "Pmn2_1", "property": "self-trapping of a carrier as a small polaron", "of": {"carrier": "electron"}, "method": {"name": "r²SCAN supercell at one k-point, searched from several distortions in PBEsol, with the carrier's self-interaction avoided by taking its energy from an orbital of the distorted, neutral cell and its forces from a run with a twentieth of it, and corrected for the cell's size", "program": "VASP 6.6.1, with our DFT code for the permittivities, and pydefect 0.10.1 for the correction", "known_error": "In 34 cases in oxides and halides, of which only three were free holes, it agreed with measurement on whether a carrier traps itself."}, "notes": ["A starting distortion around a single atom was calculated for Sn and Cu, and for no other element.", "Only a few of the crystal's bonds and sites were distorted, so a trap elsewhere isn't ruled out.", "The values leave out spin–orbit coupling.", "The remaining notes are on the crystal's structure and ground state.", "r²SCAN puts Cu's and Ag's filled d levels too high, so such a compound's gap is typically 0.6 to 1.1 eV too narrow, and can close."], "caution": "Some of these results are doubtful; see the notes after them.", "values": {"trapping_energy_eV": 0.0}, "structure": {"cell": {"a": 7.853, "b": 6.719, "c": 6.43}, "sites": [["Cu", "4b", 0.2504, 0.1677, 0], ["Cd", "2a", 0, 0.3335, 0.5015], ["Sn", "2a", 0, 0.6737, 0.9994], ["S", "2a", 0, 0.3235, 0.8981], ["S", "2a", 0, 0.6951, 0.3787], ["S", "4b", 0.257, 0.1477, 0.3573]], "relaxed_in": "r²SCAN", "starting_structure": "a guess, made by putting other elements into a known structure and scaling its cell"}, "ground_state": {"method": "r²SCAN", "program": "our DFT code", "energy_above_hull_meV_per_atom": 9, "magnetic_order": "none"}, "notes_on_the_results": {"notes": ["The supercell has 64 atoms, and its images lie 12.2 Å apart. In that cell, at one mean-value k-point, away from Γ, VASP relaxed two starting distortions with PBEsol, in which none bound the electron, and then the likeliest that hadn't stayed localised with r²SCAN. In r²SCAN, at that k-point, the undistorted cell's lowest empty orbital is 48% on S, 32% on Sn, 13% on Cu and 7% on Cd, counting only what lies within spheres about the atoms, which would miss much of it if it is s-like.", "No self-trapped electron was found. Held on and around one Sn (one with 4 S neighbours), it costs 0.7 eV more than a free one in PBEsol. From the likeliest other starting structure it spread too far to count as localised in both functionals, even when the forces that it exerts on the atoms were artificially increased. So the trapping energy is given as 0. A large polaron, wider than the cell, isn't ruled out.", "Another form of this crystal is 3 meV per atom lower, so this one may be unstable to a distortion that this supercell can't hold."]}, "run_times": {"this_property": ["Our DFT code, r²SCAN single point (16 atoms, 36 k-points): 21 s on 4 vCPUs (Intel Xeon).", "Our DFT code, r²SCAN DFPT permittivity and Born charges with their ground state (16 atoms, 36 k-points): 6.5 min on 16 vCPUs (Intel Xeon).", "Our DFT code, r²SCAN DFPT Γ-point phonons with their ground state (16 atoms, 36 k-points): 57 min on 16 vCPUs (Intel Xeon).", "pydefect, finite-size charge corrections: 3 s on 4 vCPUs (AMD EPYC)."]}}